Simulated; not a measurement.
{"formula": "Ac6NpO12", "space_group": "R-3", "property": "magnetic ground state among collinear orders", "method": {"name": "r²SCAN", "program": "dft", "known_error": "On compounds of Ce, Yb and the actinides in our tests, it told rightly whether a magnet has a net moment or is an antiferromagnet in 29 of 41, and gave moments to 30 of 43 that have no magnetic order."}, "notes": ["The moments are spins alone, and a site's is that within a sphere whose radius is about 0.4 of its atom's shortest bond.", "A label such as O2 counts that element's sites, in the structure's order.", "The values with spin–orbit coupling rest on a further run, with no atom moved and the spins started along c. All the others leave it out. A small change in an actinide's spin doesn't show that the coupling matters little.", "A partly filled 5f shell has several states in r²SCAN, and a calculation can end in one that is up to 0.1 eV per atom above the lowest, with another gap and another ranking of the magnetic orders.", "The moments on neptunium are the spins alone, without the orbital moment, which opposes the spin and is usually as large or larger. The real moments on neptunium, and their order, may be quite different, or they may vanish.", "r²SCAN puts the filled 5f levels of neptunium too high and the empty ones too low, so the real gap may be much wider than r²SCAN's, as it was by 1.5 to 2 eV in our tests of three dioxides.", "With spin–orbit coupling a gap in r²SCAN is usually too narrow, so it needn't be nearer the real one than the gap without."], "caution": "Some of these results are doubtful; see the notes after them.", "values": {"magnetic_order": "ferromagnetic", "kind_of_order_is_decided_in_this_method": false, "net_moment_μB_per_formula_unit": 1.0, "magnetisation_T": 0.034, "site_moments_μB": {"Np": 1.05, "O2": -0.05}, "with_spin_orbit": {"sizes_of_spin_moments_μB": {"Np": 0.96}, "net_spin_moment_μB_per_formula_unit": 0.94}, "without_it_on_the_same_k_points": {"sizes_of_spin_moments_μB": {"Np": 1.05}, "net_spin_moment_μB_per_formula_unit": 1.0}, "list_of_orders": [{"order": "spins opposed in all of the Np–Np pairs at 7.12 Å", "energy_meV_per_magnetic_atom": -0.2}, {"order": "spins opposed in 2/3 of the Np–Np pairs at 7.12 Å", "energy_meV_per_magnetic_atom": -0.1}, {"order": "spins opposed in 1/3 of the Np–Np pairs at 7.12 Å", "energy_meV_per_magnetic_atom": -0.1}, {"order": "parallel spins", "energy_meV_per_magnetic_atom": 0}]}, "structure": {"cell": {"a": 10.79, "c": 10.315}, "sites": [["Ac", "18f", 0.046, 0.2535, 0.6489], ["Np", "3a", 0, 0, 0], ["O", "18f", 0.0379, 0.2273, 0.4047], ["O", "18f", 0.0407, 0.1828, 0.8953]], "relaxed_in": "r²SCAN", "starting_structure": "a calculated one from the Alexandria database"}, "ground_state": {"method": "r²SCAN", "program": "dft", "energy_above_hull_meV_per_atom": 0}, "notes_on_the_results": {"notes": ["By their coarse meshes of k-points, the list's energies can be several meV off.", "The magnetic order is undecided, since the lowest states are too close to rank with confidence. One of them has opposed spins and no net moment, and the values are for another. The spins lie 7.1 Å or more apart and hardly couple, so they would be paramagnetic at all but the lowest temperatures.", "No state is clearly lower than this one, of those found from five collinear starts. The list's distances and energies, per Np, are from rougher runs with fewer k-points, on the structure relaxed from parallel spins. With the full k-points, and relaxed only where that promised a gain, the best other state lies 0.2 meV per Np lower. That is so slight that parallel spins are shown by convention. The list leaves out the state without moments, which lies at +660."]}}